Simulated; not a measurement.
{"formula": "C12H14Cl2N2O8", "space_group": "P-1", "property": "relaxed structure and formation energy", "method": {"name": "r²SCAN+rVV10", "program": "dft", "known_error": "On molecular and organic crystals with hydrogen in our tests, none with a Hubbard U, it put 14 formation energies 0.1 eV per atom below their measured enthalpies, and made volumes 5% too small, on average. Its competing phases and elements may have used any of our builds. Put on one zero, their energies agreed within 0.13 meV per atom in nine of ten, but about one magnetic run in fifty ended in another state."}, "notes": ["The hull is built from a list of measured and predicted phases of these elements, in the same method. Most of those were relaxed by a learned potential and then loosely by DFT, which in a few left the potential's cell as it was.", "The formation energy leaves out zero-point energy, which matters with so much hydrogen.", "The cohesive energy is relative to free atoms, and not to free molecules.", "An organic compound can lie far above the hull and still keep, since its bonds change only over high barriers.", "The groups are judged by their atoms' distances, and leave out bonds to metals.", "A label such as C1 counts that element's sites, in the structure's order.", "The formation energy is relative to graphite, H₂ molecules, O₂ molecules, N₂ molecules and Cl₂ molecules.", "Our list of phases has no other structure of this formula, so none was compared.", "In a crystal of molecules, the gap in r²SCAN+rVV10 was typically 35 to 45% narrower than by G₀W₀ in our tests."], "values": {"formation_energy_eV_per_atom": -0.113, "energy_above_hull_meV_per_atom": 636, "cohesive_energy_eV_per_atom": 4.33, "band_gap_eV": 3.6, "gap_is_direct": true, "least_direct_gap_eV": 3.6, "density_g_per_cm3": 1.72, "volume_Å3_per_atom": 9.77, "magnetic_order": "none", "covalent_groups_of_non_metals_per_formula_unit": {"C12H14N2": 1, "ClO4": 2}, "dimensions_of_bonding": 0, "is_polar": false, "nearest_neighbours_Å": {"C–H": 1.08, "C–N": 1.35, "O–Cl": 1.44}, "neighbours": {"C1": "2 H at 1.09 Å (109° apart), 1 N at 1.47 Å and 1 C at 1.53 Å (N–C–C 109°)", "C2, C3 and C6": "1 H at 1.08 Å and 2 C at 1.37 to 1.39 Å (C–C–C 119 to 120°)", "C4 and C5": "1 H at 1.08 Å, 1 N at 1.35 Å and 1 C at 1.37 to 1.38 Å (N–C–C 120 to 121°)", "H1, H2, H3, H4, H5, H6 and H7": "1 C at 1.08 to 1.09 Å", "O1, O2, O3 and O4": "1 Cl at 1.44 to 1.46 Å", "N": "3 C (2 at 1.35 and 1 at 1.47 Å)", "Cl": "4 O (1 at 1.44, 2 at 1.45 and 1 at 1.46 Å)"}, "lowest_mixture_of_other_formulas": [{"formula": "NH4Cl", "space_group": "P-43m", "share_of_atoms": 0.316, "formation_energy_eV_per_atom": -0.706, "structure_is_from": "the Materials Project"}, {"formula": "C", "share_of_atoms": 0.25}, {"formula": "H2O", "space_group": "R-3", "share_of_atoms": 0.237, "formation_energy_eV_per_atom": -1.067, "structure_is_from": "the Materials Project"}, {"formula": "CO2", "space_group": "Pa-3", "share_of_atoms": 0.197, "formation_energy_eV_per_atom": -1.384, "structure_is_from": "the Materials Project"}], "energy_above_that_mixture_meV_per_atom": 636}, "measured": ["Measured at 120 K: a = 6.069 Å, b = 6.726 Å, c = 9.800 Å, α = 97.86°, β = 95.50° and γ = 100.66° (Gholizadeh et al., Acta Crystallographica C, 2014; COD 2019402). The relaxed volume is 4.0% smaller. In the measured cell, the relaxed fractional coordinates put every atom but H within 0.09 Å of its measured place, and every H within 0.21 Å. A measured place of H is often rough, above all where it was found with X-rays, which hardly see H and put it too near the atom that it is bonded to.", "Measured: volume 10.17 Å³/atom (120 K, diffraction)."], "structure": {"cell": {"a": 6.059, "b": 6.519, "c": 9.696, "alpha": 98.15, "beta": 95.5, "gamma": 99.54}, "sites": [["C", "2i", 0.0437, 0.1175, 0.0255], ["C", "2i", 0.0532, 0.7483, 0.55], ["C", "2i", 0.1387, 0.1781, 0.4122], ["C", "2i", 0.1651, 0.1366, 0.2724], ["C", "2i", 0.1773, 0.7573, 0.7929], ["C", "2i", 0.2117, 0.7153, 0.6539], ["H", "2i", 0.0469, 0.7876, 0.0352], ["H", "2i", 0.0788, 0.7173, 0.4406], ["H", "2i", 0.2231, 0.1585, 0.018], ["H", "2i", 0.2673, 0.1525, 0.4901], ["H", "2i", 0.2927, 0.7338, 0.8791], ["H", "2i", 0.3068, 0.0753, 0.2341], ["H", "2i", 0.3608, 0.6543, 0.6284], ["O", "2i", 0.2392, 0.2683, 0.7588], ["O", "2i", 0.4194, 0.4914, 0.1589], ["O", "2i", 0.4268, 0.7768, 0.3412], ["O", "2i", 0.4639, 0.8404, 0.1093], ["N", "2i", 0.0087, 0.1691, 0.1734], ["Cl", "2i", 0.4819, 0.2912, 0.7872]], "relaxed_in": "r²SCAN+rVV10", "before_relaxation": {"source": "a measured one from the Crystallography Open Database", "space_group": "P-1", "cell": {"a": 6.069, "b": 6.726, "c": 9.8, "alpha": 97.86, "beta": 95.5, "gamma": 100.66}, "sites": [["C", "2i", 0.0473, 0.1135, 0.0246], ["C", "2i", 0.0477, 0.7486, 0.5556], ["C", "2i", 0.138, 0.1737, 0.4085], ["C", "2i", 0.1645, 0.1299, 0.2702], ["C", "2i", 0.1676, 0.7564, 0.7959], ["C", "2i", 0.2013, 0.7126, 0.6585], ["H", "2i", 0.0298, 0.8074, 0.0309], ["H", "2i", 0.07, 0.7197, 0.4598], ["H", "2i", 0.2061, 0.1427, 0.0167], ["H", "2i", 0.2472, 0.1505, 0.4791], ["H", "2i", 0.2723, 0.7307, 0.8681], ["H", "2i", 0.2917, 0.0742, 0.244], ["H", "2i", 0.3302, 0.6576, 0.6346], ["O", "2i", 0.2463, 0.2666, 0.7573], ["O", "2i", 0.4163, 0.494, 0.1653], ["O", "2i", 0.423, 0.7722, 0.3406], ["O", "2i", 0.4563, 0.829, 0.1115], ["N", "2i", 0.012, 0.1651, 0.1719], ["Cl", "2i", 0.488, 0.2943, 0.7847]]}}, "notes_on_the_results": {"notes": ["DFT reaches this structure both by itself and after a learned potential has taken the relaxation's first steps. No distortion of lower symmetry was looked for, except any that an order of spins or orbitals brings, so the crystal may be unstable against one.", "The strongest bonds, judged by their lengths, form separate C₁₂H₁₄N₂ and ClO₄ groups, and the shortest contact between those is H–O at 2.21 Å. Between atoms other than H it is C–O at 2.97 Å.", "No moments survive from a start with parallel spins.", "The band gap is direct, at the zone-boundary point k = (0, 0.5, 0). The conduction bands are as low at the zone-boundary point k = (0.5, −0.5, 0), to within 0.01 eV. Here k is in the reciprocal axes of the conventional cell."]}, "run_times": {"relaxation_and_ground_state": ["The learned potential PET-MAD, first guess at the structure, which DFT may not use (38 atoms): 21 s on 4 vCPUs (AMD EPYC).", "r²SCAN+rVV10 single point, 2 runs (38 atoms, 24 k-points, spin-polarised): 8 to 9 s each on 16 vCPUs.", "r²SCAN+rVV10 relaxation, 3 runs (38 atoms): from 15 s (120 k-points, 2 steps) to 20 s (18 k-points, 11 steps) on 16 vCPUs (AMD EPYC), summing to 53 s.", "r²SCAN+rVV10 single point with band energies, 2 runs (38 atoms, 30 k-points): 15 s (bands at 67 k-points) and 19 s (bands at 132 k-points) on 16 vCPUs (AMD EPYC).", "Together these used 29 vCPU-minutes."]}}